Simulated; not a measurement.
{"formula": "Rb2Zn(H2P2O7)2·2H2O", "space_group": "P-1", "property": "phonon spectrum", "method": {"name": "harmonic phonons by finite displacements in r²SCAN", "program": "The DFT code for the forces and phonopy 4.13 for the interpolation, with our own scripts for the force constants and sums", "known_error": "In our tests of r²SCAN on insulators without moments, the highest optical frequency at Γ, without any longitudinal shift, was typically 1.3% from the measured one (91 crystals) and the entropy at 298 K 1.2% (62), with nine in ten within about 6 and 4%, but one soft polar mode was 30% too low."}, "notes": ["The force constants are from frozen waves at 8 distinct wavevectors, on a superlattice that is at least 13 Å across.", "The LO–TO splitting is from Born charges and ε∞ found by perturbation theory with r²SCAN.", "The optical frequencies at Γ are without the shift of the longitudinal modes.", "The sums over the modes are given whether or not the crystal survives to each temperature, and leave out anharmonicity and thermal expansion.", "An instability between the calculated wavevectors could be missed, as could a weak one to a uniform strain.", "The Debye temperature is that of a Debye spectrum with the same mean frequency, and can lie far from the usual one, which rests on the sound waves.", "The dispersion's lines are in the reciprocal axes of the conventional cell, and run from Γ up to the wave that doubles the primitive cell. A point with * is interpolated, which is least sure for the lowest branches, and can make a real mode imaginary. At ζ = 0 the longitudinal modes have their shift for that direction. Only the lowest and the highest modes are listed, and … stands for the rest.", "Wavevectors q are in the reciprocal axes of the conventional cell.", "The remaining notes are on the crystal's structure and ground state.", "The gap in r²SCAN is typically 20 to 30% too narrow, by our tests."], "values": {"has_imaginary_modes": false, "highest_frequency_cm-1": 3493, "optical_frequencies_at_gamma_cm-1": [48, 57, 58, 60, 66, 74, 77, 90, 95, 101, 106, 109, 127, 128, 143, 147, 154, 154, 162, 176, 183, 195, 204, 212, 229, 238, 243, 265, 294, 306, 309, 328, 340, 344, 373, 379, 408, 409, 453, 455, 469, 473, 506, 509, 527, 532, 547, 562, 580, 581, 662, 662, 712, 719, 746, 761, 801, 808, 898, 908, 914, 928, 943, 959, 964, 966, 982, 990, 1067, 1082, 1094, 1103, 1165, 1166, 1182, 1206, 1298, 1302, 1357, 1357, 1664, 1666, 2571, 2619, 2640, 2654, 3420, 3420, 3458, 3460], "highest_longitudinal_frequency_at_gamma_cm-1": 3493, "frequencies_at_zone_boundary_cm-1": {"q = (0, 0, 1/2)": [25, 27, 52, 58, 60, 62, 68, 76, 82, 85, 89, 96, 97, 103, 120, 121, 128, 142, 143, 152, 153, 170, 178, 181, 194, 197, 230, 231, 247, 251, 252, 300, 304, 312, 322, 326, 345, 380, 381, 408, 412, 452, 457, 466, 485, 503, 508, 532, 535, 543, 560, 581, 582, 662, 667, 713, 729, 745, 758, 803, 807, 894, 913, 913, 929, 949, 958, 963, 969, 984, 987, 1070, 1087, 1098, 1106, 1166, 1168, 1202, 1221, 1298, 1316, 1358, 1359, 1665, 1666, 2569, 2623, 2654, 2698, 3422, 3428, 3458, 3477], "q = (1/2, 0, 0)": [32, 42, 49, 54, 59, 62, 74, 78, 80, 81, 92, 100, 102, 105, 110, 116, 137, 146, 153, 155, 160, 170, 175, 181, 201, 202, 210, 238, 242, 246, 276, 296, 302, 315, 315, 341, 346, 363, 364, 428, 431, 447, 458, 472, 490, 506, 506, 534, 534, 552, 565, 577, 580, 662, 663, 716, 720, 751, 763, 801, 809, 896, 917, 923, 945, 960, 963, 976, 976, 989, 1021, 1048, 1081, 1104, 1123, 1162, 1166, 1191, 1195, 1298, 1306, 1357, 1360, 1665, 1666, 2572, 2618, 2687, 2703, 3420, 3424, 3458, 3459], "q = (0, 1/2, 0)": [37, 38, 41, 48, 55, 68, 70, 76, 81, 83, 87, 89, 96, 107, 112, 113, 126, 146, 149, 156, 163, 164, 178, 189, 190, 220, 222, 226, 232, 237, 260, 295, 305, 319, 328, 329, 349, 372, 384, 405, 407, 455, 457, 468, 474, 505, 510, 534, 538, 552, 559, 579, 582, 665, 666, 712, 721, 745, 763, 802, 806, 895, 909, 916, 931, 944, 960, 964, 970, 986, 988, 1069, 1092, 1099, 1114, 1173, 1182, 1195, 1212, 1298, 1302, 1358, 1367, 1665, 1666, 2573, 2616, 2652, 2661, 3421, 3425, 3459, 3473], "q = (1/2, 0, 1/2)": [39, 48, 54, 61, 64, 71, 72, 78, 81, 86, 90, 93, 106, 109, 112, 123, 129, 145, 145, 155, 160, 172, 181, 186, 196, 200, 227, 229, 239, 265, 269, 299, 301, 310, 316, 324, 342, 358, 370, 428, 433, 447, 456, 476, 486, 504, 507, 535, 536, 545, 564, 576, 582, 660, 669, 716, 725, 746, 760, 804, 807, 898, 915, 927, 943, 960, 960, 968, 973, 988, 1000, 1051, 1081, 1106, 1124, 1166, 1171, 1185, 1219, 1298, 1303, 1359, 1360, 1665, 1665, 2571, 2620, 2663, 2729, 3420, 3426, 3461, 3465], "q = (0, 1/2, 1/2)": [48, 50, 51, 54, 63, 64, 68, 73, 80, 86, 91, 94, 101, 106, 110, 123, 129, 130, 144, 157, 159, 176, 183, 193, 204, 211, 212, 226, 230, 255, 256, 296, 304, 309, 321, 332, 344, 376, 380, 408, 408, 455, 456, 466, 475, 504, 510, 530, 540, 548, 557, 580, 582, 664, 669, 713, 724, 745, 761, 802, 804, 900, 903, 914, 930, 943, 962, 963, 968, 982, 990, 1064, 1077, 1101, 1122, 1156, 1175, 1195, 1226, 1300, 1305, 1358, 1373, 1665, 1666, 2568, 2626, 2652, 2667, 3419, 3437, 3456, 3475], "q = (1/2, 1/2, 0)": [48, 51, 56, 58, 60, 66, 66, 76, 80, 88, 95, 98, 101, 109, 110, 129, 131, 146, 150, 159, 161, 166, 176, 189, 201, 212, 218, 223, 225, 250, 280, 293, 308, 311, 317, 335, 342, 360, 371, 427, 428, 447, 458, 473, 487, 505, 510, 530, 541, 550, 564, 570, 580, 663, 665, 713, 724, 744, 765, 802, 804, 895, 912, 930, 941, 962, 965, 969, 975, 988, 997, 1048, 1087, 1113, 1123, 1174, 1175, 1187, 1194, 1298, 1304, 1359, 1364, 1665, 1666, 2576, 2619, 2641, 2723, 3420, 3426, 3460, 3465], "q = (1/2, 1/2, 1/2)": [51, 55, 55, 60, 65, 67, 74, 78, 84, 84, 86, 97, 100, 109, 110, 122, 130, 141, 158, 158, 162, 169, 190, 191, 204, 204, 216, 229, 236, 263, 274, 293, 307, 310, 317, 323, 336, 362, 368, 428, 428, 447, 460, 474, 488, 501, 506, 526, 544, 548, 564, 572, 580, 665, 667, 714, 727, 742, 763, 801, 804, 896, 921, 924, 940, 960, 960, 965, 976, 988, 995, 1043, 1091, 1095, 1137, 1162, 1168, 1190, 1216, 1298, 1302, 1361, 1366, 1665, 1666, 2567, 2624, 2680, 2690, 3420, 3432, 3459, 3469]}, "dispersion_cm-1": {"(ζ, 0, 0)": {"ζ = 0": [0, 0, 0, 48, 57, 60, 63, 67, 74, 77, 89, 101, 101, 106, 109, 127, 128, "…", 2699, 3420, 3424, 3458, 3460], "ζ = 1/4*": [21, 23, 47, 53, 60, 62, 69, 74, 76, 81, 88, 97, 104, 107, 109, "…", 2702, 3420, 3424, 3457, 3460], "ζ = 1/2": [32, 42, 49, 54, 59, 62, 74, 78, 80, 81, 92, 100, 102, 105, 110, "…", 2703, 3420, 3424, 3458, 3459]}, "(0, ζ, 0)": {"ζ = 0": [0, 0, 0, 48, 57, 60, 60, 69, 74, 78, 89, 96, 101, 106, 109, 127, 128, 143, "…", 2657, 3420, 3425, 3458, 3474], "ζ = 1/4*": [20, 23, 39, 53, 55, 60, 65, 68, 79, 85, 87, 95, 99, 105, 110, "…", 2659, 3421, 3425, 3458, 3473], "ζ = 1/2": [37, 38, 41, 48, 55, 68, 70, 76, 81, 83, 87, 89, 96, 107, 112, "…", 2661, 3421, 3425, 3459, 3473]}, "(0, 0, ζ)": {"ζ = 0": [0, 0, 0, 48, 57, 58, 60, 67, 74, 79, 89, 95, 105, 106, 109, 127, 128, "…", 2700, 3420, 3428, 3458, 3477], "ζ = 1/4*": [16, 19, 45, 52, 56, 59, 65, 73, 74, 81, 92, 94, 104, 105, 110, "…", 2699, 3421, 3428, 3458, 3477], "ζ = 1/2": [25, 27, 52, 58, 60, 62, 68, 75, 82, 85, 89, 96, 97, 103, 120, "…", 2698, 3422, 3428, 3458, 3477]}}, "density_of_states": {"bin_width_cm-1": 200, "percent_of_modes": [27, 15, 15, 6, 13, 8, 5, 0, 2, 0, 0, 0, 1, 3, 0, 0, 0, 4]}, "mean_frequency_cm-1": 767, "mean_frequency_by_element_cm-1": {"Rb": 71, "Zn": 167, "H": 1628, "P": 633, "O": 494}, "debye_temperature_of_the_mean_frequency_K": 1471, "widest_gap_cm-1": 901, "branch_groups": [{"branches": 31, "range_cm-1": [0, 280], "kinetic_energy_percent": {"O": 59, "Rb": 19, "P": 11}}, {"branches": 6, "range_cm-1": [293, 350], "kinetic_energy_percent": {"O": 87}}, {"branches": 2, "range_cm-1": [356, 386], "kinetic_energy_percent": {"O": 86, "P": 10}}, {"branches": 2, "range_cm-1": [405, 433], "kinetic_energy_percent": {"O": 90}}, {"branches": 4, "range_cm-1": [446, 495], "kinetic_energy_percent": {"O": 78, "P": 19}}, {"branches": 8, "range_cm-1": [501, 586], "kinetic_energy_percent": {"O": 74, "P": 23}}, {"branches": 2, "range_cm-1": [660, 672], "kinetic_energy_percent": {"H": 92}}, {"branches": 2, "range_cm-1": [711, 731], "kinetic_energy_percent": {"H": 39, "O": 33, "P": 28}}, {"branches": 2, "range_cm-1": [742, 767], "kinetic_energy_percent": {"H": 57, "O": 29, "P": 14}}, {"branches": 2, "range_cm-1": [800, 811], "kinetic_energy_percent": {"H": 93}}, {"branches": 10, "range_cm-1": [893, 1027], "kinetic_energy_percent": {"O": 49, "H": 38, "P": 13}}, {"branches": 1, "range_cm-1": [1043, 1070], "kinetic_energy_percent": {"O": 65, "P": 32}}, {"branches": 3, "range_cm-1": [1077, 1137], "kinetic_energy_percent": {"O": 63, "P": 35}}, {"branches": 4, "range_cm-1": [1156, 1227], "kinetic_energy_percent": {"O": 54, "P": 41}}, {"branches": 2, "range_cm-1": [1298, 1316], "kinetic_energy_percent": {"H": 92}}, {"branches": 2, "range_cm-1": [1356, 1373], "kinetic_energy_percent": {"H": 88}}, {"branches": 2, "range_cm-1": [1664, 1666], "kinetic_energy_percent": {"H": 94}}, {"branches": 1, "range_cm-1": [2567, 2576], "kinetic_energy_percent": {"H": 92}}, {"branches": 3, "range_cm-1": [2616, 2729], "kinetic_energy_percent": {"H": 92}}, {"branches": 2, "range_cm-1": [3419, 3437], "kinetic_energy_percent": {"H": 96}}, {"branches": 2, "range_cm-1": [3454, 3493], "kinetic_energy_percent": {"H": 92}}], "zero_point_energy_meV_per_atom": 142.6, "vibrational_free_energy_meV_per_atom": {"50 K": 142, "100 K": 140, "200 K": 131, "298 K": 117, "600 K": 46, "1000 K": -93}, "vibrational_entropy_J_per_K_mol_atoms": {"50 K": 2.1, "100 K": 5.6, "200 K": 11.6, "298 K": 16.5, "600 K": 28.0, "1000 K": 38.4}, "isochoric_heat_capacity_J_per_K_mol_atoms": {"50 K": 3.5, "100 K": 6.7, "200 K": 10.9, "298 K": 13.8, "600 K": 19.0, "1000 K": 21.6}, "isochoric_specific_heat_at_298_K_J_per_g_K": 0.687, "mean_on_site_force_constant_N_per_m": {"Rb": 31, "Zn": 143, "H": 220, "P": 1044, "O": 413}, "rms_displacement_along_one_axis_at_298_K_Å": {"Rb": 0.16, "Zn": 0.116, "H": 0.177, "P": 0.113, "O": 0.143}, "rms_displacement_along_one_axis_at_0_K_Å": {"Rb": 0.056, "Zn": 0.047, "H": 0.131, "P": 0.047, "O": 0.068}, "rms_displacement_by_axis_at_298_K_Å": {"Rb": {"a": 0.163, "b": 0.164, "c": 0.149}, "Zn": {"a": 0.115, "b": 0.116, "c": 0.11}, "H": {"a": 0.183, "b": 0.178, "c": 0.169}, "P": {"a": 0.107, "b": 0.119, "c": 0.106}, "O": {"a": 0.14, "b": 0.15, "c": 0.131}}}, "structure": {"cell": {"a": 6.93, "b": 7.382, "c": 7.735, "alpha": 81.46, "beta": 70.85, "gamma": 85.33}, "sites": [["Rb", "2i", 0.4023, 0.7777, 0.2084], ["Zn", "1a", 0, 0, 0], ["H", "2i", 0.1163, 0.3208, 0.7902], ["H", "2i", 0.1208, 0.1861, 0.6478], ["H", "2i", 0.2369, 0.4639, 0.0424], ["H", "2i", 0.4239, 0.2338, 0.4176], ["P", "2i", 0.1551, 0.2324, 0.2576], ["P", "2i", 0.2616, 0.6951, 0.7457], ["O", "2i", 0.0537, 0.2125, 0.7747], ["O", "2i", 0.0864, 0.7339, 0.6475], ["O", "2i", 0.1908, 0.1147, 0.1064], ["O", "2i", 0.2345, 0.1562, 0.4134], ["O", "2i", 0.2462, 0.4255, 0.1724], ["O", "2i", 0.2373, 0.5015, 0.8444], ["O", "2i", 0.2537, 0.8418, 0.8633], ["O", "2i", 0.4533, 0.7084, 0.5691]], "relaxed_in": "r²SCAN", "starting_structure": "a calculated one from the Materials Project"}, "ground_state": {"method": "r²SCAN", "program": "dft", "energy_above_hull_meV_per_atom": 0, "magnetic_order": "none"}, "notes_on_the_results": {"notes": ["The zone's boundary is listed only where a wave doubles the cell. The softest mode there has 39% of its kinetic energy on O, 31% on Rb, 18% on P and 11% on Zn. O moves furthest."]}, "run_times": {"this_property": ["r²SCAN single point, 438 runs: from 5 s (31 atoms, 48 k-points) to 49 s (62 atoms, 24 k-points) on 16 vCPUs, summing to 2.5 h.", "r²SCAN DFPT permittivity and Born charges with their ground state (31 atoms, 36 k-points, further k-points of its own for the field's response): 15 s on 16 vCPUs (Intel Xeon).", "phonopy, phonon spectrum and thermal properties from given force constants (31 atoms): 14 s on 4 vCPUs (AMD EPYC).", "phonopy, phonon density of states from given force constants (31 atoms): 6 s on 4 vCPUs (AMD EPYC).", "phonopy, phonon dispersion from given force constants (31 atoms): 1 s on 4 vCPUs (AMD EPYC).", "Together these used 41 vCPU-hours."]}}